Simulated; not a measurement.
{"formula": "CsBiBe2Br8", "space_group": "R-3", "property": "refractive index and optical absorption", "method": {"name": "r²SCAN with spin–orbit coupling, by independent particles, with the shift that would give HSE06's gap without the coupling, and without excitons, local fields or phonons", "program": "dft", "known_error": "In our tests it missed 15 measured gaps of compounds of Tl, Pb or Bi by 0.4 eV on average, mostly too low, and eight refractive indices were 4% too high."}, "notes": ["Each transition is smeared by 0.1 eV, which limits how well an onset is placed.", "The remaining notes are on the crystal's structure and ground state.", "Without spin–orbit coupling, the gap in r²SCAN+rVV10 of a compound of Pb, Bi or Po can be far wider than the real one, as it is in PbTe and Bi₂Te₃.", "With spin–orbit coupling a gap in r²SCAN+rVV10 is usually too narrow, so it needn't be nearer the real one than the gap without."], "caution": "The crystal's structure or ground state is in some doubt; see the notes after the results.", "values": {"refractive_index_at_long_wavelengths": 2.08, "electronic_permittivity": 4.31, "refractive_index_at_589_nm": 2.24, "refractive_index_at_589_nm_by_polarisation": {"across c": 2.22, "along c": 2.27}, "birefringence_at_long_wavelengths": 0.027, "birefringence_at_589_nm": 0.055, "abbe_number": null, "onset_of_direct_absorption_at_1_per_μm_eV": 2.62, "onset_above_band_gap_eV": 0.06, "onset_of_direct_absorption_at_10_per_μm_eV": 2.77, "direct_absorption_at_589_nm_per_μm": 0, "efficiency_of_an_ideal_solar_cell_0.5_μm_thick_by_direct_absorption_percent": 10.3}, "structure": {"cell": {"a": 6.581, "c": 28.92}, "sites": [["Cs", "3a", 0, 0, 0], ["Bi", "3b", 0, 0, 0.5], ["Be", "6c", 0, 0, 0.2513], ["Br", "6c", 0, 0, 0.3237], ["Br", "18f", 0.0179, 0.3267, 0.7752]], "relaxed_in": "r²SCAN+rVV10", "starting_structure": "a calculated one from the Alexandria database"}, "ground_state": {"method": "r²SCAN+rVV10", "program": "dft", "energy_above_hull_meV_per_atom": 26, "magnetic_order": "none"}, "notes_on_the_results": {"notes": ["Every transition is moved up by 0.58 eV, which without the coupling would make the least direct gap 3.80 eV, as in HSE06. The coupling narrows r²SCAN's least direct gap by 1.24 eV, to 1.98 eV, which the shift makes 2.56 eV. It narrows r²SCAN's band gap by 1.16 eV, and the same change turns the 3.72 eV in HSE06 into 2.56 eV.", "The polarisations' onsets lie close together: their spread, from where one reaches 1 per μm to where all do, is 0.01 eV.", "Up to 10 eV, the mean ε₂, smoothed by 0.1 eV, has peaks of 2.7 at 3.7 eV and 3.8 at 5.5 eV.", "The mean index rises by 0.2477 from 656 to 486 nm, for an Abbe number of 5.0, which doesn't count, since the crystal absorbs at or near those wavelengths.", "Sunlight (AM1.5G) offers 5.5 mA/cm² above the band gap of 2.56 eV, of which a film 500 nm thick on a mirror, with no reflection at its front, absorbs 5.0. With only the radiative loss of a perfect absorber with that gap, a film's efficiency would be 10.3%.", "Without the coupling, by the same functional and shift, absorption would reach 1 per μm at 3.80 eV, which is 0.08 eV above its band gap of 3.72 eV; the index at 589 nm would be 2.11; the Abbe number would be 15.0; a film's efficiency would be 0.3%.", "The remaining notes are on the crystal's structure and ground state.", "The crystal's relaxation moved far from the starting structure."]}, "run_times": {"this_property": ["r²SCAN single point, 2 runs (12 atoms): 7 s (32 k-points) and 11 s (108 k-points) on 4 vCPUs (Intel Xeon).", "r²SCAN single point with band energies, 2 runs (12 atoms, 32 k-points): 7 s (bands at 52 k-points) and 11 s (bands at 62 k-points) on 16 vCPUs (Intel Xeon).", "r²SCAN single point with band energies (12 atoms, 32 k-points, bands at 30 k-points): 19 s on 4 vCPUs (Intel Xeon).", "HSE06 single point with band energies (12 atoms, 25 k-points, bands at 5 k-points): 16 s on 16 vCPUs (Intel Xeon).", "r²SCAN+SOC single point with band energies (12 atoms, 32 k-points, with a search for the band edges over many further k-points): 11 s on 16 vCPUs (Intel Xeon).", "r²SCAN+SOC single point with independent-particle optics (12 atoms, 49 k-points, 1,323-point k-mesh for the optics, 212 bands): 6.3 min on 16 vCPUs (Intel Xeon).", "r²SCAN single point with independent-particle optics (12 atoms, 49 k-points, 1,323-point k-mesh for the optics, 106 bands): 3.4 min on 16 vCPUs (Intel Xeon).", "r²SCAN single point with independent-particle optics (12 atoms, 49 k-points, 106 bands, k·p interpolation between the k-points): 41 s on 4 vCPUs (Intel Xeon).", "Together these used 2.9 vCPU-hours."]}}